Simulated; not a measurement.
{"formula": "CuO", "space_group": "P4_2/mmc", "property": "altermagnetism and spin splitting", "method": {"name": "r²SCAN", "program": "dft", "known_error": "Its classing of a given order agreed with a second analysis for all 137 antiferromagnets in our tests, so it is as sure as the calculated order and structure."}, "notes": ["These values belong to the calculated collinear order, which may well not be the real one, and another order would have others.", "The remaining notes are on the crystal's structure and ground state.", "A real form can lie above another if it is made at high pressure or temperature. DFT can also misrank two forms, as r²SCAN puts rutile above anatase, and hcp Co above bcc.", "r²SCAN binds monovalent Cu in oxides too weakly against divalent Cu and the metal, by about 0.1 eV for each Cu atom in our test against measurement. So it makes Cu₂O unstable against CuO and Cu, though the real one is stable.", "r²SCAN can choose the wrong magnetic order, or give one to a crystal that really has none."], "caution": "The crystal's structure or ground state is in some doubt; see the notes after the results.", "values": {"is_altermagnet": false, "largest_spin_moment_within_a_sphere_μB": 0.58, "best_other_order_less_best_altermagnet_meV_per_magnetic_atom": -16}, "measured": ["Measured on CuO (C2/c): ordered moment 0.65 μB (for Cu)."], "structure": {"cell": {"a": 2.894, "c": 5.141}, "sites": [["Cu", "2c", 0, 0.5, 0], ["O", "2e", 0, 0, 0.25]], "relaxed_in": "r²SCAN", "starting_structure": "a measured one from the Crystallography Open Database"}, "ground_state": {"method": "r²SCAN", "program": "dft", "energy_above_hull_meV_per_atom": 9, "magnetic_order": "antiferromagnetic"}, "notes_on_the_results": {"notes": ["In the calculated order, spins are opposed in all of the Cu–Cu pairs at 2.89 Å and in half at 3.29 Å. The real crystal's pattern can be another.", "It isn't an altermagnet, since a translation takes one spin's atoms to the other's, which makes the two spins' bands the same at every k-point. Of the orders that were searched, the best altermagnet lies 16 meV per Cu higher. That compares the best order of each sort on the structure and k-points of the search's rougher runs, and so leaves out what each gains by relaxing.", "The remaining notes are on the crystal's structure and ground state.", "Its volume ends 6% larger than in the measured structure from which it began, which is beyond the usual error.", "The crystal's relaxation began in space group C2/c with 4 atoms in the primitive cell, and ended within 0.03 Å of the higher symmetry of space group P4_2/mmc.", "The crystal lies 9 meV per atom above another structure of this formula, one from the Materials Project in space group C2/c. That structure was calculated in its measured magnetic order, which our search of orders doesn't reach.", "Without a U, the gap in r²SCAN of a compound with moments on an open d shell can be several times too narrow."]}}